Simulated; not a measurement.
{"formula": "TlSmSnBr6", "space_group": "P312", "property": "refractive index and optical absorption", "method": {"name": "r²SCAN+rVV10 by independent particles, moved to HSE06's gap, without excitons, local fields, phonons or spin–orbit coupling", "program": "our DFT code", "known_error": "We have no test with 4f electrons held in the core, and in our tests on 54 other crystals with direct gaps over 1.2 eV, it missed the refractive index measured below the gap by 3% on average."}, "notes": ["The 4f electrons of Sm are held in the core, so every transition from or to them is missing, and the real crystal can absorb light below these onsets.", "The onsets share the error of HSE06's gap. In our tests on ten halides of Tl or Pb, HSE06 without spin–orbit coupling missed the measured gap by 0.3 eV on average, either way.", "In our tests on five halides of Tl or Pb, HSE06's gap with the coupling was 0.4 to 1.0 eV narrower than the measured one.", "The remaining notes are on the crystal's structure and ground state.", "Sm is calculated as trivalent, with its 4f electrons held in the core, so their moment and levels are left out. Its PAW file is pslibrary's, regenerated with an added f projector that was set by agreement with VASP.", "Sm's empty 4f level may really lie below the conduction band, and narrow the gap.", "The gap in r²SCAN+rVV10 is usually too narrow, unless a real 4f level lies inside it.", "With spin–orbit coupling a gap in r²SCAN+rVV10 is usually too narrow, so it needn't be nearer the real one than the gap without.", "The ground state's values with spin–orbit coupling are our DFT code's without it, plus the changes that VASP finds in r²SCAN, since our DFT code can't add it with our PAW files that hold 4f electrons in the core."], "caution": "Some of these results are doubtful; see the notes after them.", "values": {"refractive_index_at_long_wavelengths": 2.05, "electronic_permittivity": 4.21, "refractive_index_at_589_nm": 2.15, "refractive_index_at_589_nm_by_polarisation": {"across c": 2.17, "along c": 2.1}, "birefringence_at_long_wavelengths": 0.055, "birefringence_at_589_nm": 0.069, "abbe_number": 14, "onset_of_direct_absorption_at_1_per_μm_eV": 4.03, "onset_above_band_gap_eV": 0.13, "onset_of_direct_absorption_at_10_per_μm_eV": 4.04, "direct_absorption_at_589_nm_per_μm": 0, "efficiency_of_an_ideal_solar_cell_0.5_μm_thick_by_direct_absorption_percent": 0.0}, "structure": {"cell": {"a": 7.542, "c": 6.768}, "sites": [["Tl", "1a", 0, 0, 0], ["Sm", "1d", "1/3", "2/3", 0.5], ["Sn", "1f", "2/3", "1/3", 0.5], ["Br", "6l", 0.0108, 0.3728, 0.2564]], "relaxed_in": "r²SCAN+rVV10", "starting_structure": "a calculated one from the Alexandria database"}, "ground_state": {"method": "r²SCAN+rVV10", "program": "our DFT code", "energy_above_hull_meV_per_atom": 59, "magnetic_order_without_4f_moments": "none"}, "notes_on_the_results": {"notes": ["Every transition is moved up by 0.44 eV, which makes the least direct gap 4.03 eV, as in HSE06. The band gap in HSE06 is 3.90 eV, and without phonons nothing is absorbed between the two.", "The transition across r²SCAN+rVV10's least direct gap, at Γ, is allowed: its Kane energy 2|p|²/m is 1.30 eV, as a mean over polarisations (0.00 across c and 3.9 along c).", "Up to 11 eV, the mean ε₂, smoothed by 0.1 eV, has peaks of 8.0 at 4.3 eV, 4.2 at 5.0 eV and 7.2 at 5.8 eV.", "Spin–orbit coupling, which is left out, narrows the least direct gap by an estimated 0.27 eV, and may move the onsets by as much.", "The remaining notes are on the crystal's structure and ground state.", "The ground state's band edges weren't searched for again with spin–orbit coupling, so its gap with that may be too wide."]}, "run_times": {"this_property": ["Our DFT code, HSE06 single point with band energies (9 atoms, 3×3×3 k-mesh, bands at 6 k-points): 78 s on 16 vCPUs (Intel Xeon).", "Our DFT code, r²SCAN+rVV10 single point with independent-particle optics (9 atoms, 4×4×4 k-mesh, 102 bands, k·p interpolation between the k-points): 53 s on 4 vCPUs (Intel Xeon).", "Our DFT code, r²SCAN+rVV10 single point with independent-particle optics (9 atoms, 4×4×4 k-mesh, 1 k-point for the optics, 32 empty bands): 36 s on 4 vCPUs (Intel Xeon).", "Together these used 27 vCPU-minutes."]}}